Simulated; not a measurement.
{"formula": "AgScNpSe4", "space_group": "Imma", "property": "refractive index and optical absorption", "method": {"name": "r²SCAN+rVV10 by independent particles, moved to HSE06's gap, without excitons, local fields, phonons or spin–orbit coupling", "program": "dft", "known_error": "We have no test on magnets, and in our tests on 54 other crystals with direct gaps over 1.2 eV, it missed the refractive index measured below the gap by 3% on average."}, "notes": ["In a magnet one shift for all transitions is crude, and those within an ion's own shell, which colour many such crystals, are missing. With Np, spin–orbit coupling could lower the edge by anything from almost nothing to about 1.2 eV, and no value from this spectrum is corrected for that. If p, d or f levels of Np form a band edge, spin–orbit coupling mixes them, which can brighten a weak or forbidden transition, though not one that parity forbids, and can shrink the spread between polarisations. r²SCAN+rVV10 misplaces the f levels of Np, so the transitions from or to them are unreliable.", "Spin–orbit coupling, which is left out, splits a partly filled f shell, and may change the gap and this spectrum markedly.", "The onsets share the error of HSE06's gap. We have no test on such magnets, and in our tests on four magnetic dioxides of actinides HSE06 missed the measured gap by 0.3 eV on average.", "The remaining notes are on the crystal's structure and ground state.", "A partly filled 5f shell has several states in r²SCAN, and a calculation can end in one that is up to 0.1 eV per atom above the lowest, with another gap and another ranking of the magnetic orders.", "The ground state's moments on neptunium are the spins alone, without the orbital moments that spin–orbit coupling brings. The real moments on neptunium, and their order, may be quite different, or they may vanish.", "r²SCAN puts the filled 5f levels of neptunium too high and the empty ones too low, so the real gap may be much wider than r²SCAN's.", "r²SCAN+rVV10 can choose the wrong magnetic order, or give one to a crystal that really has none."], "caution": "Some of these results are doubtful; see the notes after them.", "values": {"refractive_index_at_long_wavelengths": 2.75, "electronic_permittivity": 7.57, "refractive_index_at_589_nm": 3.28, "refractive_index_at_589_nm_by_polarisation": {"along a": 3.15, "along b": 3.35, "along c": 3.35}, "birefringence_at_long_wavelengths": 0.106, "birefringence_at_589_nm": 0.205, "abbe_number": null, "onset_of_direct_absorption_at_1_per_μm_eV": 1.96, "onset_above_band_gap_eV": 0.18, "onset_of_direct_absorption_at_10_per_μm_eV": 2.36, "direct_absorption_at_589_nm_per_μm": 2.9, "efficiency_of_an_ideal_solar_cell_0.5_μm_thick_by_direct_absorption_percent": 21.0}, "structure": {"cell": {"a": 7.901, "b": 8.385, "c": 11.196}, "sites": [["Ag", "4e", 0, 0.25, 0.6461], ["Sc", "4c", 0.25, 0.25, 0.25], ["Np", "4a", 0, 0, 0], ["Se", "8h", 0, 0.0289, 0.2497], ["Se", "8i", 0.2412, 0.25, 0.0078]], "relaxed_in": "r²SCAN+rVV10", "starting_structure": "a calculated one from the Alexandria database"}, "ground_state": {"method": "r²SCAN+rVV10", "program": "dft", "energy_above_hull_meV_per_atom": 32, "magnetic_order": "antiferromagnetic"}, "notes_on_the_results": {"notes": ["Every transition is moved up by 0.82 eV, which makes the least direct gap 1.89 eV, as in HSE06. The band gap in HSE06 is 1.78 eV, and without phonons nothing is absorbed between the two.", "The transition across r²SCAN+rVV10's least direct gap is forbidden or nearly so: its Kane energy 2|p|²/m is under 0.01 eV. The first transition at that point whose mean Kane energy is 1 eV or more lies 0.64 eV higher.", "Some polarisation reaches 1 per μm at 1.93 eV, and at 2.03 eV all of them do, a spread of 0.10 eV. By axis, it is first reached at 1.94 eV along a, 1.99 eV along b and 1.97 eV along c.", "Up to 9 eV, the mean ε₂, smoothed by 0.1 eV, has a peak of 9.2 at 4.0 eV.", "Light of 589 nm lies above the direct gap, so the index there is the real part of a complex one, which we haven't tested and which can change fast with the wavelength. The mean index rises by 0.2056 from 656 to 486 nm, for an Abbe number of 11.1, which doesn't count, since the crystal absorbs at or near those wavelengths.", "Sunlight (AM1.5G) offers 20.2 mA/cm² above the band gap of 1.78 eV, of which a film 500 nm thick on a mirror, with no reflection at its front, absorbs 15.5 by direct transitions. With only the radiative loss of a perfect absorber with that gap, a film's efficiency would be 21.0%.", "The order of its spins splits polarisations that the given structure makes alike, so the spread of the onsets is unsure, and the birefringence may owe something to that order."]}, "run_times": {"this_property": ["HSE06 single point with band energies (28 atoms, 15 k-points, bands at 9 k-points, spin-polarised): 31 min on 32 vCPUs (Intel Xeon).", "PBEsol+U single point, 2 runs (28 atoms, 4 k-points, spin-polarised): 58 s to 3.6 min each on 4 vCPUs (Intel Xeon).", "PBEsol+U search for the lowest filling of the orbitals (28 atoms, 4 k-points, spin-polarised, light settings): 11 min on 16 vCPUs (Intel Xeon).", "HSE06 single point with band energies, with its SCF unconverged, 2 runs (28 atoms, 15 k-points, bands at 9 k-points, spin-polarised): 6.5 to 15 min each on 32 vCPUs (Intel Xeon).", "r²SCAN+rVV10 single point with independent-particle optics, 2 runs (28 atoms, 64 k-points, spin-polarised): 5.5 min (1 k-point for the optics, 111 empty bands) and 2.0 h (201 empty bands, k·p interpolation between the k-points) on 16 vCPUs (Intel Xeon).", "Together these used 65 vCPU-hours."]}}